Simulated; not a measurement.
{"formula": "Cu2MnGeSe4", "space_group": "I-42m", "property": "band gap", "method": {"name": "HSE06, without phonons or spin–orbit coupling", "program": "dft", "known_error": "In our tests on 44 magnetic insulators of 3d metals, HSE06 missed the measured gap, mostly an edge of absorption, by 0.7 eV on average, and was usually too wide."}, "notes": ["Whether the gap is direct is judged in the zone of the magnetic cell, which is twice as large as the crystal's primitive cell and folds its bands.", "HSE06 can hold up moments and open a false gap in a compound that is really a metal, as many with one d electron or a mixed valence are.", "The remaining notes are on the crystal's structure and ground state.", "r²SCAN can choose the wrong magnetic order, or give one to a crystal that really has none."], "values": {"band_gap_eV": 1.16, "gap_type": "direct", "least_direct_gap_eV": 1.16}, "measured": ["Measured on MnCu2GeSe4 (Pmn21): band gap 1.48 eV."], "structure": {"cell": {"a": 5.68, "c": 11.065}, "sites": [["Cu", "4d", 0, 0.5, 0.25], ["Mn", "2a", 0, 0, 0], ["Ge", "2b", 0, 0, 0.5], ["Se", "8i", 0.2392, 0.2392, 0.3691]], "relaxed_in": "r²SCAN", "starting_structure": "a calculated one from the Alexandria database"}, "ground_state": {"method": "r²SCAN", "program": "dft", "energy_above_hull_meV_per_atom": 8, "band_gap_eV": 0.42, "magnetic_order": "antiferromagnetic"}, "run_times": {"this_property": ["HSE06 single point with band energies (16 atoms, 25 k-points, bands at 5 k-points, spin-polarised): 73 s on 16 vCPUs (AMD EPYC)."]}}